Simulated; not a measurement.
{"formula": "BaVSe3", "space_group": "Cmc2_1", "property": "electric field gradients and quadrupole couplings", "method": {"name": "r²SCAN+rVV10", "program": "dft", "known_error": "In our tests on 74 crystals, none a known magnet or with a U, 83 quadrupole couplings lay typically 10% from the measured ones, but small ones can be far off, and in four salts with nearly degenerate d orbitals Fe's Mössbauer splittings were mostly 1.6 to 3 times too large."}, "notes": ["The gradients are for atoms at rest. Vzz is the tensor's principal value of largest size. A coupling is the size of eQVzz/h, for the isotope's tabulated quadrupole moment Q (Stone, IAEA, INDC(NDS)-0833, 2021). A site's number counts its element's sites in the structure's order.", "The gradients are those of the magnetic state, whose order, uneven filling of the orbitals or slight distortion can give a site a gradient or an asymmetry that the structure's symmetry forbids. Where it makes a site's atoms differ, the largest is given. An NQR line leaves out the hyperfine field of that order, which would split it.", "The remaining notes are on the crystal's structure and ground state.", "r²SCAN+rVV10 can give a metal moments that are too large, or that the real one lacks, and can choose the wrong order."], "caution": "Some of these results are doubtful; see the notes after them.", "values": {"sites": {"Ba": {"Vzz_1e21_V_per_m2": -4.65, "asymmetry": 0.98, "isotope": "137Ba", "quadrupole_coupling_size_MHz": 26.5, "highest_NQR_line_MHz": 15.2}, "V": {"Vzz_1e21_V_per_m2": 5.46, "asymmetry": 0.5, "Vzz_axis": "towards a neighbouring Se", "isotope": "51V", "quadrupole_coupling_size_MHz": 6.86, "highest_NQR_line_MHz": 1.43}, "Se1": {"Vzz_1e21_V_per_m2": 10.7, "asymmetry": 0.73}, "Se2": {"Vzz_1e21_V_per_m2": -11.9, "asymmetry": 0.26}}}, "structure": {"cell": {"a": 7.103, "b": 11.937, "c": 5.901}, "sites": [["Ba", "4a", 0, 0.1613, 0], ["V", "4a", 0, 0.4717, 0.2717], ["Se", "4a", 0, 0.3235, 0.5162], ["Se", "8b", 0.2445, 0.4179, 0.9889]], "relaxed_in": "r²SCAN+rVV10", "starting_structure": "a calculated one from the Open Quantum Materials Database"}, "ground_state": {"method": "r²SCAN+rVV10", "program": "dft", "energy_above_hull_meV_per_atom": 0, "magnetic_order": "ferromagnetic"}, "notes_on_the_results": {"notes": ["By Löwdin's projections, V's d orbitals hold 3.75 electrons, and dxy + dx²−y² − (dxz + dyz)/2 − dz² is +0.31, with z along the axis of Vzz. These counts move charge from anions to cations, so they compare only between sites with like neighbours, and to about 0.03 electron. A positive imbalance makes Vzz more positive, but uneven p orbitals, which aren't counted, often outweigh it.", "At Ba, Se1 and Se2, a coarser mesh of k-points may change the gradient by up to a quarter, or by 0.04 × 10²¹ V/m² where it is small.", "Where the asymmetry is near 1, Vzz's sign and axis say little.", "The remaining notes are on the crystal's structure and ground state.", "The ground state's bands, in r²SCAN+rVV10, touch or overlap only slightly, and that functional can close a real gap."]}, "run_times": {"this_property": ["r²SCAN+rVV10 single point with electric field gradients, 2 runs (10 atoms, spin-polarised): 93 s (768 k-points) and 2.4 min (1,728 k-points) on 16 vCPUs (AMD EPYC).", "r²SCAN+rVV10 single point (10 atoms, 448 k-points, spin-polarised): 61 s on 16 vCPUs (AMD EPYC).", "Together these used 80 vCPU-minutes."]}}